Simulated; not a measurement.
{"series": "Ions by the loss of CO from MCl(CO)2, in the gas", "what_changes": "the central atom, M", "about": "These values are gathered from the members' own records, and the series may have further members that aren't given here. A pair of members is compared in the methods that have both. The methods disagree on it if two put it in opposite orders, each by more than any stated margin, and it's otherwise too close to tell if one is within that margin. Signs are counted likewise. A percentage is null where the mean size is within the margin. Agreement between methods doesn't show that they're right.", "quantities": [{"quantity": "the threshold at 0 K of dissociative ionisation, in eV", "methods_and_checks": ["A threshold is the least energy that an electron has to bring for the parts at rest, with no barrier or resonance calculated, and a negative one means that the step gives out energy. Single points in PySCF, in a triple-zeta basis with diffuse functions (quadruple zeta for CCSD(T)), on ωB97X-D3(BJ) structures, with a shared spin–orbit shift and, unless the value is vertical, zero-point energy. A member may never have been made. Each ion has the lowest form that any start reached. Other isomers weren't searched for, and may lie lower. The check that follows covers only the members that are marked as within it. On 16 measured thresholds of dissociative ionisation (of halomethanes, three hydrides and three carbonyls), ωB97M-V is off by a mean of 0.25 eV (2.1%), which passes the limit of 3% that was set beforehand, as do its trends."], "members": [{"member": "e⁻ + MoCl(CO)2 → MoCl(CO)⁺ + CO + 2 e⁻", "note": "The methods disagree on the spin of MoCl(CO)2: the doublet is lower in B2GP-PLYP-D3(BJ), by up to 0.02 eV. The relaxed MoCl(CO)2 is taken as the quartet in every method.", "ωB97M-V": 9.09, "PBE0-D3(BJ)": 9.51, "r²SCAN-D4": 9.69, "B2GP-PLYP-D3(BJ)": 9.42, "CCSD(T)": 9.27}, {"member": "e⁻ + MnCl(CO)2 → MnCl(CO)⁺ + CO + 2 e⁻", "note": "In the reference determinant of B2GP-PLYP-D3(BJ), MnCl(CO)2 is a mixture of spins (⟨S²⟩ is 6.59, against 6.00 for a pure quintet), which makes B2GP-PLYP-D3(BJ) less sure.", "ωB97M-V": 7.73, "PBE0-D3(BJ)": 8.01, "r²SCAN-D4": 8.34, "B2GP-PLYP-D3(BJ)": 7.51, "CCSD(T)": 7.59}, {"member": "e⁻ + FeCl(CO)2 → FeCl(CO)⁺ + CO + 2 e⁻", "note": "The methods disagree on the spin of FeCl(CO)2: the doublet is lower in r²SCAN-D4 and B2GP-PLYP-D3(BJ), by up to 0.22 eV. The relaxed FeCl(CO)2 is taken as the quartet in every method. In the reference determinant of B2GP-PLYP-D3(BJ), FeCl(CO)2 is a mixture of spins (⟨S²⟩ is 4.12, against 3.75 for a pure quartet), which makes B2GP-PLYP-D3(BJ) less sure.", "ωB97M-V": 8.76, "PBE0-D3(BJ)": 9.06, "r²SCAN-D4": 9.63, "B2GP-PLYP-D3(BJ)": 8.8, "CCSD(T)": 8.82}, {"member": "e⁻ + CoCl(CO)2 → CoCl(CO)⁺ + CO + 2 e⁻", "note": "CCSD(T) is unsure, since its triples move it by 0.74 eV for this value.", "ωB97M-V": 9.59, "PBE0-D3(BJ)": 9.85, "r²SCAN-D4": 10.46, "B2GP-PLYP-D3(BJ)": 10.16, "CCSD(T)": 9.85}, {"member": "e⁻ + RhCl(CO)2 → RhCl(CO)⁺ + CO + 2 e⁻", "note": "ωB97M-V is 0.37 eV from CCSD(T) for this value, so the main value is unsure. In r²SCAN-D4, RhCl(CO)⁺ slid away from the electronic state that it started in.", "ωB97M-V": 10.73, "PBE0-D3(BJ)": 11.12, "r²SCAN-D4": 11.3, "B2GP-PLYP-D3(BJ)": 11.32, "CCSD(T)": 11.1}, {"member": "e⁻ + IrCl(CO)2 → IrCl(CO)⁺ + CO + 2 e⁻", "ωB97M-V": 11.46, "PBE0-D3(BJ)": 11.89, "r²SCAN-D4": 12.07, "B2GP-PLYP-D3(BJ)": 12.04, "CCSD(T)": 11.76}, {"member": "e⁻ + PtCl(CO)2 → PtCl(CO)⁺ + CO + 2 e⁻", "ωB97M-V": 10.7, "PBE0-D3(BJ)": 11.01, "r²SCAN-D4": 11.23, "B2GP-PLYP-D3(BJ)": 10.92, "CCSD(T)": 10.72}], "agreement": {"margin": 0.05, "all methods": {"on_each_member's_sign": {"agree": 7, "disagree": 0}, "on_each_pair's_order": {"agree": 20, "disagree": 0, "too_close_to_tell": 1}}, "PBE0-D3(BJ) against ωB97M-V": {"on_each_member's_sign": {"agree": 7, "disagree": 0}, "on_each_pair's_order": {"agree": 20, "disagree": 0, "too_close_to_tell": 1}, "mean_difference": 0.341, "mean_absolute_difference_as_percent_of_the_mean_size": 3.5, "mean_absolute_difference_in_changes_between_members_as_percent_of_their_mean_size": 5.3}, "r²SCAN-D4 against ωB97M-V": {"on_each_member's_sign": {"agree": 7, "disagree": 0}, "on_each_pair's_order": {"agree": 20, "disagree": 0, "too_close_to_tell": 1}, "mean_difference": 0.666, "mean_absolute_difference_as_percent_of_the_mean_size": 6.8, "mean_absolute_difference_in_changes_between_members_as_percent_of_their_mean_size": 9.7}, "B2GP-PLYP-D3(BJ) against ωB97M-V": {"on_each_member's_sign": {"agree": 7, "disagree": 0}, "on_each_pair's_order": {"agree": 20, "disagree": 0, "too_close_to_tell": 1}, "mean_difference": 0.301, "mean_absolute_difference_as_percent_of_the_mean_size": 3.7, "mean_absolute_difference_in_changes_between_members_as_percent_of_their_mean_size": 23.1}, "CCSD(T) against ωB97M-V": {"on_each_member's_sign": {"agree": 7, "disagree": 0}, "on_each_pair's_order": {"agree": 20, "disagree": 0, "too_close_to_tell": 1}, "mean_difference": 0.15, "mean_absolute_difference_as_percent_of_the_mean_size": 2.0, "mean_absolute_difference_in_changes_between_members_as_percent_of_their_mean_size": 13.7}}}, {"quantity": "the threshold at 0 K of dissociative attachment, with the electron on what remains, in eV"}]}